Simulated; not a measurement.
{"material": "amorphous SiO₂/largely crystalline HfO₂ with an oxide layer of 75% Gd and 25% Be", "family": "dipole layers between amorphous silica and largely crystalline hafnia", "design": {"dopant": "Be", "codopant": "Gd", "share": 75}, "added_cations_1e14_per_cm2": {"Be": 1.81, "Gd": 5.44}, "method": "Learned potentials made this structure. NEP89 quenched the two films, and PET-MAD relaxed them, and then, with every mass set to 25 u, melted the middle of the stack at 5000 K, held it at 3200 K for 4.5 ps, cooled it to 1400 K in 9 ps and then to 100 K, and relaxed it. r²SCAN in VASP at 420 eV (PAW, Γ point, dipole correction) then relaxed it for up to 12 steps, towards 0.12 eV/Å. Atoms tagged 0 stayed where the potentials put them, and those tagged 2 moved as one body. A threshold shift is the vacuum step of a blank, which is the same stack with a layer of HfO₂, less this stack's. The learned potential is poor for open 4f shells, so it melted Y in place of Gd, and only the DFT relaxation tells the two apart. There Gd is trivalent, with its 4f electrons held in the core, so their levels are left out of the gap. Our DFT code has no PAW file of Eu, Gd or Yb with 4f in the core, so VASP calculated these cells. The undoped ones are our DFT code's.", "check_against_measurements": "This method missed its check: for six elements, differences between mean shifts were 0.32 V off, where 0.25 was allowed and predicting no change gives 0.44. That supports a large change's direction, and not its size. The other quantities are unchecked. No measured shift was compared for Be. Measured with Gd alone, in other stacks: about −0.35 V from a cap of unknown dose, though +0.11 V without the gate's silicon overlayer (Caraveo-Frescas et al., Applied Physics Letters, 2012).", "limits": "There is no silicon channel, gate metal or fixed charge, and the layer was put at the interface by hand. The potentials have no explicit long-range electrostatics. PET-MAD's energies favour large dipoles more than r²SCAN's do, so it probably exaggerates differences between layers. The slab's free faces can set its gap. The melt's height is fixed by an assumed volume for each oxide, which the added thickness mostly repeats.", "note": "This is one small glass. Its step scatters from glass to glass by 0.6 to 1.2 V, depending on the layer, so only the mean of many is a prediction. A state's shares are of its weight inside VASP's PAW spheres, and another division would give other shares.", "zero_of_the_shifts": "The blank only adds HfO₂ to HfO₂, which should shift nothing, yet its vacuum step lies 0.26 ± 0.05 V from that of the stack with no layer, for an unknown cause. So the zero of these shifts is unsure by about that much, and those from the blank were mostly more negative than the measured ones.", "threshold_shift_of_all_cells_V": {"mean": -0.339, "standard_error": 0.062, "cells": 125, "mean_from_the_stack_with_no_layer": -0.072}, "r2SCAN": {"vacuum_step_hafnia_less_silica_eV": -1.581, "slab_gap_eV": 4.473, "highest_filled_state_shares": {"O": 0.94, "Si": 0.0, "Hf": 0.06, "Be": 0.0, "Gd": 0.0}, "lowest_empty_state_shares": {"O": 0.14, "Si": 0.0, "Hf": 0.86, "Be": 0.0, "Gd": 0.0}, "threshold_shift_V": 0.565, "largest_force_left_eV_per_angstrom": 0.117, "dopants": {"Be": {"effective_coordination_number": 2.96, "oxygen_bond_angstrom": 1.543, "share_of_its_oxygens_on_Si": 0.33, "share_of_its_oxygens_on_Hf": 0.17}, "Gd": {"effective_coordination_number": 4.78, "oxygen_bond_angstrom": 2.231, "share_of_its_oxygens_on_Si": 0.56, "share_of_its_oxygens_on_Hf": 0.59}}, "Si_O_Si_bridges": 39, "oxygens_on_one_Si": 18, "O_O_bonds": 0}, "structure_from_the_learned_potentials": {"cell_angstrom": [10.5, 10.5, 29.0], "elements": "O Si O O O Si Si Si Si O O Si O O O O Si O O O O O O Si O Si O O O O O Si O O O O Si O O Si O O Si O Si Si O O O Si Si Si Si O Si Si O Si O O O Si Si O O O O O O O O O O Hf O O O Hf Hf Hf O O O Hf O O O O Hf Hf Hf Hf O Hf Hf O O O O O Hf Hf O O O Hf Hf Hf O O O O O O O Hf O O O O O O O Hf O O Hf Hf Hf O O Hf O O O O Hf O O O O O O Hf O O Be O O Gd O O Gd Gd Be Gd O O Gd O O O Gd", "tags": "1001110111111100000110001101011101111010101110000101000111010000011100012222111221212111111121221122212122212222111211122112121221112211221122121111111111111111111", "positions_angstrom": [[5.63, 9.488, 12.368], [4.524, 10.298, 5.822], [1.972, 4.996, 6.368], [3.629, 0.19, 9.873], [1.317, 4.446, 9.992], [1.298, 4.005, 14.71], [3.104, 3.962, 6.938], [8.344, 6.45, 11.195], [4.992, 8.508, 11.313], [1.751, 6.702, 10.923], [8.264, 5.986, 12.712], [2.526, 7.023, 12.27], [0.89, 2.93, 15.881], [5.226, 1.823, 11.531], [4.598, 0.019, 7.46], [3.506, 0.895, 5.159], [0.924, 6.164, 6.833], [7.426, 4.479, 6.215], [9.435, 8.549, 8.532], [1.52, 3.355, 13.264], [8.22, 8.057, 11.005], [1.912, 10.171, 6.764], [0.801, 6.593, 8.403], [9.848, 1.529, 6.166], [3.368, 8.394, 11.833], [6.421, 5.684, 16.587], [3.828, 8.836, 5.598], [7.417, 2.602, 13.121], [4.62, 3.964, 6.271], [1.56, 7.537, 13.433], [7.215, 5.754, 10.255], [0.734, 5.96, 9.905], [3.237, 8.404, 8.117], [3.982, 5.11, 10.637], [5.705, 4.328, 12.438], [3.587, 5.994, 12.945], [3.756, 1.382, 10.984], [7.57, 10.186, 7.415], [7.515, 5.057, 15.633], [2.565, 8.672, 6.642], [0.177, 9.071, 11.022], [9.697, 3.078, 6.573], [6.409, 2.885, 11.922], [5.545, 7.0, 11.817], [4.797, 5.535, 11.932], [2.15, 1.126, 6.042], [9.974, 0.565, 7.48], [9.91, 5.659, 6.45], [6.497, 2.114, 6.802], [2.912, 4.169, 9.88], [7.138, 0.727, 6.232], [9.326, 8.936, 10.219], [8.919, 4.444, 6.921], [8.658, 4.427, 8.54], [4.135, 9.626, 8.745], [7.318, 4.368, 9.449], [5.154, 8.746, 9.719], [3.921, 0.31, 16.589], [6.092, 4.233, 8.417], [2.743, 0.996, 12.188], [2.488, 2.455, 6.938], [8.942, 10.105, 8.298], [6.124, 3.7, 6.874], [1.508, 7.546, 6.159], [8.492, 1.073, 5.387], [7.248, 3.177, 10.54], [8.734, 10.449, 9.871], [9.777, 6.038, 10.542], [3.309, 4.565, 8.404], [6.03, 0.002, 5.286], [0.724, 1.404, 5.309], [3.125, 2.644, 10.226], [3.624, 2.736, 22.023], [5.375, 3.852, 22.304], [0.128, 5.262, 21.822], [5.368, 5.223, 23.773], [7.456, 8.867, 14.883], [7.095, 0.019, 19.699], [7.279, 5.321, 19.642], [7.127, 1.269, 23.414], [7.125, 0.012, 21.832], [8.916, 1.271, 20.046], [1.874, 10.473, 23.786], [5.614, 2.761, 18.184], [7.122, 7.986, 22.015], [5.614, 1.519, 19.845], [10.403, 1.372, 17.874], [4.615, 9.787, 15.52], [0.441, 7.119, 15.235], [3.729, 0.573, 19.817], [0.179, 5.274, 19.765], [1.73, 2.669, 17.944], [3.613, 5.263, 21.823], [8.95, 2.622, 18.634], [8.878, 3.851, 22.307], [8.871, 5.226, 23.774], [1.95, 9.449, 20.206], [5.347, 4.458, 19.939], [8.88, 10.473, 23.784], [5.375, 10.474, 23.787], [5.372, 9.104, 22.314], [3.388, 5.277, 19.637], [3.622, 0.012, 21.83], [0.136, 9.146, 18.169], [0.127, 2.736, 22.025], [3.618, 6.514, 23.408], [1.875, 3.853, 22.311], [0.143, 0.064, 19.667], [0.126, 0.014, 21.826], [0.121, 7.988, 22.018], [5.378, 2.416, 23.834], [1.867, 7.666, 23.838], [8.866, 4.054, 20.234], [1.672, 6.566, 19.656], [7.329, 1.463, 17.961], [3.626, 1.267, 23.414], [0.039, 3.925, 18.285], [9.017, 6.525, 19.589], [7.38, 3.902, 18.275], [1.878, 2.416, 23.841], [5.373, 7.664, 23.836], [8.835, 9.238, 20.132], [2.667, 4.542, 17.84], [7.12, 6.516, 23.403], [3.671, 2.362, 18.628], [7.118, 5.262, 21.818], [3.566, 5.809, 16.523], [8.873, 9.104, 22.31], [0.127, 1.265, 23.414], [0.07, 5.146, 14.609], [2.097, 7.318, 16.344], [8.856, 8.045, 18.247], [7.129, 2.737, 22.02], [8.868, 7.666, 23.835], [5.369, 9.524, 20.227], [1.836, 4.028, 20.228], [1.871, 9.104, 22.311], [3.62, 7.987, 22.024], [1.734, 1.346, 19.583], [9.647, 7.106, 16.696], [1.872, 5.224, 23.785], [8.876, 2.417, 23.841], [7.359, 9.354, 17.966], [0.121, 6.518, 23.408], [0.769, 0.893, 13.662], [3.795, 10.023, 18.049], [1.714, 1.889, 13.012], [8.751, 0.475, 15.324], [5.098, 1.472, 16.643], [5.62, 8.283, 14.176], [3.936, 6.741, 18.382], [5.258, 4.553, 17.022], [1.334, 9.657, 12.62], [2.304, 8.263, 18.414], [8.834, 9.516, 14.748], [8.483, 4.327, 13.958], [5.344, 6.645, 15.738], [7.0, 6.479, 17.929], [6.879, 0.109, 16.215], [2.602, 4.833, 15.15], [2.454, 0.961, 16.459], [10.31, 8.985, 14.649], [0.328, 0.67, 15.72]]}, "structure_after_r2SCAN": {"cell_angstrom": [10.5, 10.5, 29.0], "elements": "O Si O O O Si Si Si Si O O Si O O O O Si O O O O O O Si O Si O O O O O Si O O O O Si O O Si O O Si O Si Si O O O Si Si Si Si O Si Si O Si O O O Si Si O O O O O O O O O O Hf O O O Hf Hf Hf O O O Hf O O O O Hf Hf Hf Hf O Hf Hf O O O O O Hf Hf O O O Hf Hf Hf O O O O O O O Hf O O O O O O O Hf O O Hf Hf Hf O O Hf O O O O Hf O O O O O O Hf O O Be O O Gd O O Gd Gd Be Gd O O Gd O O O Gd", "tags": "1001110111111100000110001101011101111010101110000101000111010000011100012222111221212111111121221122212122212222111211122112121221112211221122121111111111111111111", "positions_angstrom": [[5.709, 9.478, 12.362], [4.524, 10.298, 5.822], [1.972, 4.996, 6.368], [3.638, 0.187, 9.885], [1.352, 4.486, 10.039], [1.385, 4.038, 14.804], [3.104, 3.962, 6.938], [8.373, 6.451, 11.206], [5.037, 8.505, 11.317], [1.798, 6.764, 10.928], [8.303, 5.976, 12.725], [2.566, 7.043, 12.296], [0.982, 2.971, 15.985], [5.215, 1.84, 11.565], [4.598, 0.019, 7.46], [3.506, 0.895, 5.159], [0.924, 6.164, 6.833], [7.426, 4.479, 6.215], [9.435, 8.549, 8.532], [1.573, 3.39, 13.351], [8.22, 8.056, 11.013], [1.912, 10.171, 6.764], [0.801, 6.593, 8.403], [9.848, 1.529, 6.166], [3.425, 8.413, 11.888], [6.506, 5.704, 16.684], [3.828, 8.836, 5.598], [7.447, 2.589, 13.126], [4.62, 3.964, 6.271], [1.601, 7.534, 13.477], [7.253, 5.748, 10.263], [0.775, 6.001, 9.925], [3.237, 8.404, 8.117], [4.028, 5.066, 10.65], [5.739, 4.333, 12.47], [3.611, 5.987, 12.95], [3.758, 1.392, 10.985], [7.57, 10.186, 7.415], [7.586, 5.056, 15.716], [2.565, 8.672, 6.642], [0.166, 9.082, 11.033], [9.697, 3.078, 6.573], [6.422, 2.884, 11.943], [5.568, 6.987, 11.792], [4.825, 5.528, 11.943], [2.15, 1.126, 6.042], [9.974, 0.565, 7.48], [9.91, 5.659, 6.45], [6.497, 2.114, 6.802], [2.936, 4.166, 9.884], [7.138, 0.727, 6.232], [9.317, 8.94, 10.222], [8.919, 4.444, 6.921], [8.658, 4.427, 8.54], [4.135, 9.626, 8.745], [7.319, 4.363, 9.451], [5.164, 8.753, 9.719], [4.035, 0.398, 16.721], [6.092, 4.233, 8.417], [2.732, 1.04, 12.19], [2.488, 2.455, 6.938], [8.942, 10.105, 8.298], [6.124, 3.7, 6.874], [1.508, 7.546, 6.159], [8.492, 1.073, 5.387], [7.231, 3.176, 10.543], [8.724, 10.451, 9.868], [9.82, 6.074, 10.566], [3.309, 4.565, 8.404], [6.03, 0.002, 5.286], [0.724, 1.404, 5.309], [3.13, 2.632, 10.191], [3.749, 2.812, 22.132], [5.499, 3.929, 22.414], [0.252, 5.339, 21.932], [5.492, 5.3, 23.882], [7.538, 8.885, 14.943], [7.211, 0.064, 19.823], [7.405, 5.368, 19.742], [7.252, 1.346, 23.523], [7.25, 0.089, 21.941], [9.043, 1.317, 20.182], [1.998, 10.55, 23.895], [5.73, 2.811, 18.323], [7.247, 8.063, 22.124], [5.722, 1.556, 19.965], [10.511, 1.416, 18.013], [4.68, 9.863, 15.626], [0.541, 7.146, 15.305], [3.837, 0.651, 19.944], [0.303, 5.315, 19.888], [1.841, 2.709, 18.049], [3.738, 5.34, 21.932], [9.064, 2.659, 18.778], [9.003, 3.928, 22.416], [8.996, 5.302, 23.883], [2.069, 9.52, 20.327], [5.476, 4.503, 20.064], [9.005, 10.55, 23.893], [5.5, 10.551, 23.896], [5.497, 9.181, 22.423], [3.505, 5.283, 19.723], [3.746, 0.088, 21.939], [0.249, 9.2, 18.301], [0.252, 2.813, 22.134], [3.743, 6.591, 23.517], [2.0, 3.93, 22.42], [0.264, 0.122, 19.783], [0.251, 0.09, 21.935], [0.246, 8.064, 22.127], [5.503, 2.493, 23.943], [1.992, 7.743, 23.947], [8.989, 4.112, 20.354], [1.798, 6.59, 19.755], [7.442, 1.501, 18.117], [3.751, 1.343, 23.523], [0.162, 3.948, 18.431], [9.151, 6.553, 19.652], [7.499, 3.935, 18.409], [2.002, 2.492, 23.95], [5.497, 7.74, 23.945], [8.958, 9.289, 20.256], [2.753, 4.578, 17.931], [7.244, 6.593, 23.512], [3.785, 2.454, 18.78], [7.242, 5.339, 21.928], [3.652, 5.822, 16.613], [8.998, 9.181, 22.419], [0.252, 1.342, 23.523], [0.164, 5.19, 14.719], [2.192, 7.332, 16.409], [8.995, 8.097, 18.359], [7.254, 2.814, 22.129], [8.993, 7.743, 23.944], [5.509, 9.565, 20.352], [1.953, 4.086, 20.355], [1.995, 9.181, 22.42], [3.745, 8.064, 22.133], [1.854, 1.397, 19.688], [9.751, 7.221, 16.766], [1.996, 5.301, 23.894], [9.001, 2.493, 23.95], [7.494, 9.386, 18.105], [0.245, 6.595, 23.517], [0.822, 0.944, 13.749], [3.954, 10.11, 18.182], [1.746, 1.931, 13.063], [8.833, 0.495, 15.425], [5.202, 1.561, 16.767], [5.67, 8.342, 14.231], [4.048, 6.738, 18.472], [5.353, 4.577, 17.152], [1.337, 9.686, 12.648], [2.445, 8.309, 18.514], [8.916, 9.542, 14.825], [8.545, 4.31, 13.998], [5.426, 6.659, 15.834], [7.1, 6.488, 18.026], [6.966, 0.127, 16.354], [2.714, 4.844, 15.231], [2.562, 1.037, 16.628], [10.389, 9.004, 14.698], [0.43, 0.671, 15.834]]}, "run_times": ["melt and quench of 2 cells with the learned potential PET-MAD, 64 runs (163 atoms): 2,070 to 7,181 s each on 4 vCPUs (AMD EPYC, Intel Xeon).", "r²SCAN relaxation in VASP, 127 runs (163 atoms): 736 to 7,932 s each on 16 vCPUs (AMD EPYC, Intel Xeon).", "HSE06 single point in VASP, 4 runs (163 atoms): 1,262 to 3,246 s each on 16 vCPUs (AMD EPYC)."]}